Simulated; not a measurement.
{"formula": "PtAg2Au5", "space_group": "Pbam", "property": "plasma frequency and Fermi velocity", "method": {"name": "r²SCAN", "program": "The DFT code and BoltzTraP2 26.3.1", "known_error": "In our tests on 28 metals, its plasma frequencies missed the measured ones by 13% in the median and were mostly too high, most of all in the magnets Fe and FeSn, at 1.7 and 2.6 times the measured."}, "notes": ["BoltzTraP2 interpolated the bands from 16928 irreducible k-points. The sums over the Fermi surface are at 300 K, without spin–orbit coupling. The plasma frequency is Drude's, unscreened. All electrons are taken to have one mean free path λ, which isn't calculated. Correlations that make electrons heavier are left out."], "structure": {"cell": {"a": 5.777, "b": 11.53, "c": 4.104}, "sites": [["Pt", "2a", 0, 0, 0], ["Ag", "4h", 0.2449, 0.3748, 0.5], ["Au", "2c", 0, 0.5, 0], ["Au", "4g", 0.0073, 0.7517, 0], ["Au", "4h", 0.2408, 0.1223, 0.5]], "relaxed_in": "r²SCAN", "starting_structure": "a calculated one from the Alexandria database"}, "values": {"plasma_frequency_eV": 6.57, "rms_fermi_velocity_1e5_m_per_s": 10.1, "resistivity_times_mean_free_path_1e-16_ohm_m2": 12.4, "lowest_plasma_frequency_eV": 6.42, "highest_plasma_frequency_eV": 6.65, "resistivity_times_mean_free_path_along_best_axis_1e-16_ohm_m2": 11.7, "resistivity_times_mean_free_path_along_worst_axis_1e-16_ohm_m2": 13.0}, "ground_state": {"method": "r²SCAN", "program": "dft", "energy_above_hull_meV_per_atom": 5, "magnetic_order": "none"}, "notes_on_the_results": {"notes": ["The plasma frequency is 6.65 eV along c, 6.62 along b and 6.42 along a, with a root mean square of 6.57. On their own k-mesh, these sums have 0.28 states per eV and atom at the Fermi level.", "The resistivity times λ is 11.7 × 10⁻¹⁶ Ω m² along c, 12.4 along b and 13.0 along a, with a harmonic mean of 12.4."]}, "run_times": {"this_property": ["r²SCAN single point with band energies, 52 runs (16 atoms, 180 k-points): from 13 s (bands at 138 k-points) to 2.2 min (bands at 320 k-points) on 16 vCPUs, summing to 64 min.", "BoltzTraP2, band interpolation and Boltzmann transport, 5 runs (16 atoms): from 12 s (7 bands, 138 irreducible k-points) to 37 s (8 bands, 2,346 irreducible k-points) on 4 vCPUs (AMD EPYC), summing to 99 s.", "BoltzTraP2, band interpolation and Boltzmann transport, 2 runs (16 atoms, 8 bands): 3.0 min (6,182 irreducible k-points) and 18 min (16,928 irreducible k-points) on 32 vCPUs.", "Together these used 28 vCPU-hours."]}}